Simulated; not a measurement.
{"formula": "MgSiO3", "space_group": "Pbcn", "property": "electric field gradients and quadrupole couplings", "method": {"name": "r²SCAN", "program": "dft", "known_error": "In our tests on 74 crystals, 83 quadrupole couplings of various elements lay typically 10% from the measured ones, and within 25% four times in five, though small ones can be far off."}, "notes": ["The gradients are for atoms at rest. Vzz is the tensor's principal value of largest size. A coupling is the size of eQVzz/h, for the isotope's tabulated quadrupole moment Q (Stone, IAEA, INDC(NDS)-0833, 2021). A site's number counts its element's sites in the structure's order.", "The remaining notes are on the crystal's structure and ground state.", "A real form can lie above another if it is made at high pressure or temperature. DFT can also misrank two forms, as r²SCAN puts rutile above anatase, and hcp Co above bcc.", "The gap in r²SCAN is typically 20 to 30% too narrow, by our tests."], "structure": {"cell": {"a": 9.263, "b": 8.725, "c": 5.318}, "sites": [["Mg", "4c", 0, 0.0962, 0.25], ["Mg", "4c", 0, 0.7371, 0.25], ["Si", "8d", 0.2078, 0.4088, 0.0663], ["O", "8d", 0.1181, 0.0939, 0.5783], ["O", "8d", 0.123, 0.2502, 0.0696], ["O", "8d", 0.1505, 0.4753, 0.79]], "relaxed_in": "r²SCAN", "starting_structure": "a calculated one from the Materials Project"}, "values": {"sites": {"Mg1": {"Vzz_1e21_V_per_m2": -0.46, "asymmetry": 0.21, "Vzz_axis": "at 67° to its shortest bond (to O)", "isotope": "25Mg", "quadrupole_coupling_size_MHz": 2.2, "highest_NQR_line_MHz": 0.654}, "Mg2": {"Vzz_1e21_V_per_m2": -2.16, "asymmetry": 0.21, "Vzz_axis": "towards a neighbouring O", "isotope": "25Mg", "quadrupole_coupling_size_MHz": 10.4, "highest_NQR_line_MHz": 3.1}, "Si": {"Vzz_1e21_V_per_m2": -4.05, "asymmetry": 0.43}, "O1": {"Vzz_1e21_V_per_m2": 4.87, "asymmetry": 0.24, "isotope": "17O", "quadrupole_coupling_size_MHz": 3.01, "highest_NQR_line_MHz": 0.894}, "O2": {"Vzz_1e21_V_per_m2": 4.73, "asymmetry": 0.37, "isotope": "17O", "quadrupole_coupling_size_MHz": 2.93, "highest_NQR_line_MHz": 0.856}, "O3": {"Vzz_1e21_V_per_m2": 7.91, "asymmetry": 0.6, "isotope": "17O", "quadrupole_coupling_size_MHz": 4.9, "highest_NQR_line_MHz": 1.39}}}, "ground_state": {"method": "r²SCAN", "program": "dft", "energy_above_hull_meV_per_atom": 6, "magnetic_order": "none"}, "notes_on_the_results": {"notes": ["The remaining notes are on the crystal's structure and ground state.", "The crystal's relaxation began in space group Pna2_1 with 40 atoms in the primitive cell, and ended within 0.03 Å of the higher symmetry of space group Pbcn.", "The crystal lies 6 meV per atom above another structure of this formula, a measured one (COD 1548551) in space group P2_1/c."]}, "run_times": {"this_property": ["r²SCAN single point with electric field gradients (40 atoms, 90 k-points): 16 s on 16 vCPUs (AMD EPYC)."]}}